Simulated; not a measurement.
{"formula": "C10H24AlN3", "space_group": "P-1", "property": "orbital make-up of the electronic states", "method": {"name": "r²SCAN+rVV10, with Löwdin's projections of the states", "program": "our DFT code", "known_error": "In our tests on 61 crystals, our DFT code and VASP agreed within 0.05 eV on a centre and 1 point on a share nine times in ten, but another choice of orbitals often changes a share by 10 to 60% of itself, and typically moves a centre by 0.1 eV, or by 0.3 for an early metal's d and 0.7 for a metal's p."}, "notes": ["Our DFT code projects the states on free atoms' orbitals, made orthogonal by Löwdin's method, and our own script averages over energy, so counts and shares are approximate.", "A shell's centre is the mean energy of the middle 80% of its filled states, over all its element's atoms, and its marks are the means around their 10% and 90% points. Its count includes its share of the bonds, so a formally empty shell has one too.", "Energies are from the valence-band top, and states are counted down to −12 eV. A shell may have gaps between its marks, so its centre is a mean and needn't be a level. Weight in a distant band can pull a mark far out, and the centre too.", "The shares of the highest filled and the lowest empty state are means over any states that are degenerate with them. Those within 0.3 eV can differ, since a flatter band nearby can outweigh that state.", "The remaining notes are on the crystal's structure and ground state.", "In a crystal of molecules, the gap in r²SCAN+rVV10 was typically 35 to 45% narrower than by G₀W₀ in our tests."], "caution": "Some of these results are doubtful; see the notes after them.", "structure": {"cell": {"a": 8.062, "b": 8.855, "c": 9.568, "alpha": 101.24, "beta": 106.2, "gamma": 109.11}, "sites": [["N", "2i", 0.0099, 0.3597, 0.2856], ["N", "2i", 0.0769, 0.863, 0.6008], ["N", "2i", 0.2591, 0.3325, 0.4736], ["H", "2i", 0.0173, 0.6741, 0.9478], ["H", "2i", 0.0559, 0.5363, 0.169], ["H", "2i", 0.0612, 0.6366, 0.4568], ["H", "2i", 0.0706, 0.1467, 0.8616], ["H", "2i", 0.1029, 0.8108, 0.3853], ["H", "2i", 0.1018, 0.9014, 0.8301], ["H", "2i", 0.1435, 0.0788, 0.3723], ["H", "2i", 0.1826, 0.6087, 0.8929], ["H", "2i", 0.1751, 0.3357, 0.8305], ["H", "2i", 0.2157, 0.2802, 0.2427], ["H", "2i", 0.2107, 0.5138, 0.6265], ["H", "2i", 0.2625, 0.8232, 0.7804], ["H", "2i", 0.2857, 0.8075, 0.5372], ["H", "2i", 0.2493, 0.8939, 0.1944], ["H", "2i", 0.2986, 0.4983, 0.3467], ["H", "2i", 0.3614, 0.359, 0.0922], ["H", "2i", 0.3832, 0.4429, 0.7122], ["H", "2i", 0.3875, 0.1716, 0.026], ["H", "2i", 0.4108, 0.9204, 0.1006], ["H", "2i", 0.4325, 0.5815, 0.6053], ["H", "2i", 0.4211, 0.7154, 0.2557], ["H", "2i", 0.4595, 0.076, 0.2697], ["H", "2i", 0.5012, 0.3519, 0.9814], ["H", "2i", 0.5091, 0.1217, 0.5777], ["Al", "2i", 0.2321, 0.1121, 0.6603], ["C", "2i", 0.036, 0.595, 0.854], ["C", "2i", 0.1165, 0.8119, 0.7412], ["C", "2i", 0.1341, 0.7727, 0.4879], ["C", "2i", 0.1333, 0.1678, 0.4644], ["C", "2i", 0.198, 0.2238, 0.8462], ["C", "2i", 0.2041, 0.3709, 0.3333], ["C", "2i", 0.3215, 0.4741, 0.6108], ["C", "2i", 0.3703, 0.2794, 0.9941], ["C", "2i", 0.4005, 0.9396, 0.2139], ["C", "2i", 0.4985, 0.1474, 0.6912]], "relaxed_in": "r²SCAN+rVV10", "starting_structure": "a measured one from the Crystallography Open Database"}, "values": {"filled_shells": {"N 2p": {"electrons_per_atom": 3.4, "centre_eV": -4.47, "lower_mark_eV": -9.0, "upper_mark_eV": -0.3}, "H 1s": {"electrons_per_atom": 0.7, "centre_eV": -5.38, "lower_mark_eV": -10.2, "upper_mark_eV": -2.2}, "Al 3p": {"electrons_per_atom": 1.1, "centre_eV": -2.45, "lower_mark_eV": -9.0, "upper_mark_eV": -0.5}, "C 2p": {"electrons_per_atom": 3.2, "centre_eV": -4.94, "lower_mark_eV": -8.4, "upper_mark_eV": -1.8}}, "shares_within_0.3_eV_of_the_valence_band_top_percent": {"N 2p": 70, "H 1s": 13, "C 2p": 9, "Al 3p": 1, "the rest": 6}, "shares_within_0.3_eV_of_the_conduction_band_bottom_percent": {"H 1s": 36, "C 2p": 13, "Al 3p": 3, "N 2p": 2, "the rest": 46}, "shares_of_the_highest_filled_state_percent": {"N 2p": 67, "H 1s": 14, "C 2p": 12, "Al 3p": 2, "the rest": 6}, "shares_of_the_lowest_empty_state_percent": {"H 1s": 39, "C 2p": 12, "N 2p": 2, "Al 3p": 2, "the rest": 46}}, "ground_state": {"method": "r²SCAN+rVV10", "program": "our DFT code", "energy_above_hull_meV_per_atom": 193, "magnetic_order": "none"}, "notes_on_the_results": {"notes": ["What a shell has below the lowest energy that is counted, as in the 2s bands of N, O and F, is left out, so its count can be short. That limit may run through a band here, so the marks and centres of H 1s may depend on it.", "The rest of the states lies in shells that aren't named, such as most elements' outer s, or in no orbital, as between the atoms. At the conduction-band bottom it is so large that the named shells are a poor description.", "The remaining notes are on the crystal's structure and ground state.", "Its volume ends 5% smaller than in the measured structure from which it began. The calculation leaves out thermal and zero-point expansion."]}, "run_times": {"this_property": ["Our DFT code, r²SCAN+rVV10 single point with density of states (76 atoms, 48 k-points, 392-point k-mesh for the density of states): 2.3 min on 16 vCPUs (AMD EPYC)."]}}